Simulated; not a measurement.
{"material": "amorphous SiO₂/largely crystalline HfO₂ with an oxide layer of 50% Hg and 50% Sn", "family": "dipole layers between amorphous silica and largely crystalline hafnia", "design": {"dopant": "Hg", "codopant": "Sn", "share": 50}, "added_cations_1e14_per_cm2": {"Hg": 3.63, "Sn": 3.63}, "method": "Learned potentials made this structure. NEP89 quenched the two films, and PET-MAD relaxed them, and then, with every mass set to 25 u, melted the middle of the stack at 5000 K, held it at 3200 K for 4.5 ps, cooled it to 1400 K in 9 ps and then to 100 K, and relaxed it. r²SCAN at 500 eV (PAW, Γ point, dipole correction) then relaxed it for up to 12 steps, towards 0.12 eV/Å. Atoms tagged 0 stayed where the potentials put them, and those tagged 2 moved as one body. The undoped stacks' and crystalline oxides' values were calculated beforehand in the DFT code, with the same PAW files. A threshold shift is the vacuum step of a blank, which is the same stack with a layer of HfO₂, less this stack's.", "check_against_measurements": "This method missed its check: for six elements, differences between mean shifts were 0.32 V off, where 0.25 was allowed and predicting no change gives 0.44. That supports a large change's direction, and not its size. The other quantities are unchecked. No measured shift was compared for Hg. No measured shift was compared for Sn.", "limits": "There is no silicon channel, gate metal or fixed charge, and the layer was put at the interface by hand. The potentials have no explicit long-range electrostatics. PET-MAD's energies favour large dipoles more than r²SCAN's do, so it probably exaggerates differences between layers. The slab's free faces can set its gap. The melt's height is fixed by an assumed volume for each oxide, which the added thickness mostly repeats.", "note": "This is one small glass. Its step scatters from glass to glass by 0.6 to 1.2 V, depending on the layer, so only the mean of many is a prediction. A state's shares are as the DFT code divides it among the atoms, and another division would give other shares.", "zero_of_the_shifts": "The blank only adds HfO₂ to HfO₂, which should shift nothing, yet its vacuum step lies 0.26 ± 0.05 V from that of the stack with no layer, for an unknown cause. So the zero of these shifts is unsure by about that much, and those from the blank were mostly more negative than the measured ones.", "threshold_shift_of_all_cells_V": {"mean": -0.387, "standard_error": 0.074, "cells": 104, "mean_from_the_stack_with_no_layer": -0.126}, "r2SCAN": {"vacuum_step_hafnia_less_silica_eV": -1.212, "slab_gap_eV": 0.769, "highest_filled_state_shares": {"O": 0.77, "Si": 0.0, "Hf": 0.04, "Sn": 0.0, "Hg": 0.19}, "lowest_empty_state_shares": {"O": 0.51, "Si": 0.02, "Hf": 0.02, "Sn": 0.01, "Hg": 0.45}, "threshold_shift_V": -0.055, "largest_force_left_eV_per_angstrom": 1.0, "dopants": {"Hg": {"effective_coordination_number": 2.82, "oxygen_bond_angstrom": 2.201, "share_of_its_oxygens_on_Si": 0.38, "share_of_its_oxygens_on_Hf": 0.69}, "Sn": {"effective_coordination_number": 4.79, "oxygen_bond_angstrom": 1.991, "share_of_its_oxygens_on_Si": 0.62, "share_of_its_oxygens_on_Hf": 0.44}}, "Si_O_Si_bridges": 42, "oxygens_on_one_Si": 13, "O_O_bonds": 0}, "structure_from_the_learned_potentials": {"cell_angstrom": [10.5, 10.5, 29.0], "elements": "O O Si O O O O O O Si Si O Si Si Si O O O Si O O O Si O O O Si Si O O Si O O O Si O Si O O Si O O O O O Si O Si O Si Si O O Si Si Si O O O O O Si O O O O Si Si O O O O Hf O O Hf Hf O O Hf O O O Hf O O O O O O O O O Hf O O O Hf Hf O O Hf O Hf O O Hf O Hf O Hf O O O Hf O Hf Hf O O O O O Hf Hf O Hf Hf Hf Hf O O O O O O Hf O O O O Hf O O O Sn Hg Sn O O Sn O O Hg O Sn O O Hg Hg O O O O", "tags": "01111011100000101111101111100001011011100010001001100011011011101101010121122121111122211211222211222111122221212111122222112112111111221122222211111111111111111111", "positions_angstrom": [[4.499, 5.243, 8.037], [0.847, 4.45, 11.377], [6.374, 3.446, 11.339], [7.8, 2.746, 10.85], [2.384, 0.461, 11.777], [5.368, 9.921, 7.867], [9.025, 4.658, 14.002], [9.175, 0.295, 10.376], [0.344, 6.295, 9.681], [0.792, 3.009, 8.688], [7.914, 2.068, 6.413], [8.447, 5.785, 8.546], [2.76, 0.124, 5.673], [0.438, 2.083, 5.903], [9.23, 6.468, 9.873], [2.792, 8.955, 5.259], [1.506, 6.826, 11.935], [9.032, 8.093, 10.048], [1.481, 5.782, 10.731], [8.796, 5.74, 11.293], [0.886, 9.291, 10.474], [0.823, 3.657, 5.518], [1.898, 9.346, 15.165], [6.112, 0.906, 9.891], [6.863, 4.475, 12.528], [7.339, 0.421, 12.551], [1.267, 2.905, 11.483], [3.788, 9.513, 8.06], [1.086, 4.467, 7.969], [6.609, 2.054, 5.408], [2.963, 7.455, 6.09], [5.034, 7.071, 9.847], [4.731, 3.863, 5.783], [5.196, 6.87, 12.298], [4.525, 5.531, 9.63], [4.02, 1.155, 5.254], [1.782, 6.911, 13.516], [9.648, 9.096, 12.472], [5.809, 3.56, 17.302], [8.201, 5.135, 7.089], [9.337, 1.757, 5.66], [6.716, 5.608, 6.52], [10.304, 2.127, 11.764], [8.079, 3.522, 7.117], [2.84, 0.066, 7.292], [6.01, 0.874, 8.282], [5.509, 4.392, 10.302], [5.057, 2.26, 5.94], [9.622, 5.495, 6.319], [9.165, 1.927, 10.541], [5.959, 0.485, 11.555], [3.342, 8.028, 7.567], [1.396, 0.926, 5.212], [5.08, 5.308, 6.508], [2.433, 9.642, 10.866], [8.222, 5.352, 12.791], [7.493, 1.018, 7.604], [1.774, 2.6, 9.928], [7.802, 6.848, 13.479], [1.676, 6.366, 6.107], [2.968, 5.478, 10.146], [4.878, 8.014, 11.191], [9.802, 2.826, 9.342], [4.261, 6.503, 5.71], [3.346, 9.881, 9.549], [0.261, 9.271, 15.426], [0.707, 5.04, 6.456], [9.792, 9.318, 10.871], [0.707, 1.94, 7.485], [2.214, 2.852, 12.78], [5.08, 1.998, 7.553], [5.847, 9.3, 11.154], [9.058, 4.745, 22.248], [7.528, 9.764, 17.931], [8.242, 9.433, 15.17], [3.806, 2.158, 23.354], [7.306, 2.159, 23.356], [6.206, 1.113, 15.6], [5.556, 6.107, 23.729], [2.883, 4.274, 15.263], [1.604, 7.712, 19.65], [7.375, 5.601, 17.848], [2.874, 2.818, 16.751], [4.75, 2.01, 16.533], [0.302, 8.881, 21.972], [9.059, 3.302, 23.778], [3.806, 8.88, 21.97], [2.085, 0.198, 19.983], [8.699, 1.985, 19.309], [3.81, 6.159, 21.77], [1.759, 4.929, 20.089], [0.96, 4.162, 15.463], [7.301, 8.879, 21.971], [9.051, 9.993, 22.256], [7.304, 6.16, 21.77], [9.052, 0.859, 23.728], [6.134, 2.005, 19.263], [4.186, 1.247, 19.674], [5.554, 9.997, 22.259], [7.311, 3.63, 21.962], [2.055, 3.3, 23.772], [0.052, 0.94, 19.59], [6.179, 4.764, 19.904], [7.314, 0.375, 19.556], [3.456, 2.998, 19.371], [0.307, 6.161, 21.769], [5.559, 4.747, 22.247], [5.555, 0.862, 23.735], [0.303, 7.404, 23.359], [9.091, 10.114, 20.241], [3.805, 7.405, 23.358], [5.467, 5.661, 15.458], [9.05, 8.548, 23.783], [8.923, 5.037, 20.056], [7.498, 3.57, 18.692], [5.551, 8.675, 14.881], [2.054, 3.909, 18.313], [0.305, 2.157, 23.352], [2.054, 6.105, 23.725], [3.809, 3.629, 21.96], [2.055, 0.858, 23.726], [0.302, 0.91, 21.769], [3.338, 5.235, 17.154], [9.097, 8.878, 17.232], [7.301, 7.404, 23.36], [0.442, 5.375, 17.795], [5.345, 5.514, 17.404], [2.054, 9.992, 22.254], [9.765, 5.118, 15.944], [0.225, 6.258, 19.555], [8.757, 3.698, 16.977], [0.712, 2.417, 18.426], [5.53, 10.131, 20.206], [0.323, 6.64, 14.212], [3.812, 0.91, 21.771], [2.054, 8.548, 23.781], [7.364, 6.492, 19.622], [5.5, 7.101, 18.819], [7.302, 0.91, 21.772], [0.307, 3.63, 21.958], [5.552, 8.551, 23.788], [2.058, 4.744, 22.247], [9.055, 6.107, 23.727], [5.557, 3.304, 23.773], [4.189, 0.611, 17.819], [9.473, 8.139, 14.228], [2.276, 9.582, 18.154], [6.582, 10.251, 14.306], [2.418, 0.362, 14.855], [2.178, 8.446, 13.841], [3.346, 1.297, 13.333], [5.469, 2.192, 11.838], [10.374, 10.279, 17.941], [10.16, 1.894, 16.463], [4.914, 0.139, 12.961], [5.829, 6.959, 14.094], [9.092, 7.535, 18.916], [2.893, 5.885, 14.058], [9.643, 1.624, 13.951], [3.586, 7.316, 19.526], [9.133, 7.103, 16.09], [3.343, 8.445, 11.482], [2.651, 8.641, 16.407], [4.107, 2.718, 14.614]]}, "structure_after_r2SCAN": {"cell_angstrom": [10.5, 10.5, 29.0], "elements": "O O Si O O O O O O Si Si O Si Si Si O O O Si O O O Si O O O Si Si O O Si O O O Si O Si O O Si O O O O O Si O Si O Si Si O O Si Si Si O O O O O Si O O O O Si Si O O O O Hf O O Hf Hf O O Hf O O O Hf O O O O O O O O O Hf O O O Hf Hf O O Hf O Hf O O Hf O Hf O Hf O O O Hf O Hf Hf O O O O O Hf Hf O Hf Hf Hf Hf O O O O O O Hf O O O O Hf O O O Sn Hg Sn O O Sn O O Hg O Sn O O Hg Hg O O O O", "tags": "01111011100000101111101111100001011011100010001001100011011011101101010121122121111122211211222211222111122221212111122222112112111111221122222211111111111111111111", "positions_angstrom": [[4.499, 5.243, 8.037], [0.818, 4.591, 11.351], [6.32, 3.549, 11.192], [7.755, 2.842, 10.759], [2.302, 0.512, 11.724], [5.368, 9.921, 7.867], [8.928, 4.664, 13.77], [9.131, 0.391, 10.312], [0.338, 6.394, 9.545], [0.792, 3.009, 8.688], [7.914, 2.068, 6.413], [8.447, 5.785, 8.546], [2.76, 0.124, 5.673], [0.438, 2.083, 5.903], [9.236, 6.583, 9.744], [2.792, 8.955, 5.259], [1.398, 6.988, 11.787], [9.015, 8.201, 9.877], [1.434, 5.889, 10.623], [8.778, 5.866, 11.155], [0.869, 9.372, 10.342], [0.823, 3.657, 5.518], [1.868, 9.36, 15.023], [6.108, 0.946, 9.884], [6.804, 4.572, 12.403], [7.332, 0.722, 12.581], [1.14, 3.027, 11.486], [3.788, 9.513, 8.06], [1.086, 4.467, 7.969], [6.609, 2.054, 5.408], [2.963, 7.455, 6.09], [5.016, 7.207, 9.763], [4.731, 3.863, 5.783], [5.205, 6.964, 12.199], [4.483, 5.662, 9.578], [4.02, 1.155, 5.254], [1.704, 6.942, 13.359], [9.603, 9.14, 12.307], [5.714, 3.734, 17.059], [8.201, 5.135, 7.089], [9.337, 1.757, 5.66], [6.716, 5.608, 6.52], [10.213, 2.261, 11.768], [8.079, 3.522, 7.117], [2.84, 0.066, 7.292], [6.01, 0.874, 8.282], [5.468, 4.531, 10.24], [5.057, 2.26, 5.94], [9.622, 5.495, 6.319], [9.151, 2.017, 10.513], [5.938, 0.616, 11.526], [3.342, 8.028, 7.567], [1.396, 0.926, 5.212], [5.08, 5.308, 6.508], [2.392, 9.703, 10.8], [8.151, 5.495, 12.588], [7.493, 1.018, 7.604], [1.74, 2.668, 9.974], [7.805, 6.943, 13.351], [1.676, 6.366, 6.107], [2.942, 5.61, 10.109], [4.884, 8.137, 11.115], [9.783, 2.892, 9.307], [4.261, 6.503, 5.71], [3.375, 9.941, 9.541], [0.237, 9.382, 15.233], [0.707, 5.04, 6.456], [9.773, 9.407, 10.723], [0.707, 1.94, 7.485], [2.11, 2.936, 12.784], [5.08, 1.998, 7.553], [5.914, 9.393, 11.2], [8.956, 4.884, 21.959], [7.381, 9.893, 17.666], [8.205, 9.599, 15.011], [3.705, 2.298, 23.064], [7.205, 2.298, 23.066], [6.244, 1.389, 15.436], [5.454, 6.247, 23.439], [2.635, 4.157, 14.841], [1.567, 7.824, 19.366], [7.344, 5.643, 17.617], [2.706, 2.835, 16.442], [4.64, 2.198, 16.392], [0.201, 9.021, 21.683], [8.958, 3.442, 23.488], [3.704, 9.02, 21.68], [1.953, 0.354, 19.69], [8.567, 2.16, 19.061], [3.709, 6.298, 21.48], [1.704, 5.061, 19.775], [0.743, 4.212, 15.252], [7.199, 9.019, 21.681], [8.949, 10.133, 21.966], [7.203, 6.3, 21.48], [8.95, 0.998, 23.438], [5.98, 2.112, 18.95], [4.044, 1.3, 19.399], [5.452, 10.136, 21.969], [7.209, 3.77, 21.672], [1.954, 3.44, 23.482], [-0.064, 1.166, 19.372], [6.062, 4.896, 19.678], [7.206, 0.516, 19.301], [3.43, 3.068, 18.952], [0.205, 6.301, 21.479], [5.457, 4.886, 21.957], [5.454, 1.002, 23.445], [0.202, 7.543, 23.069], [9.013, 10.256, 19.92], [3.703, 7.544, 23.069], [5.584, 5.727, 15.189], [8.949, 8.688, 23.493], [8.847, 5.188, 19.793], [7.282, 3.699, 18.506], [5.495, 8.796, 14.842], [1.995, 4.036, 17.998], [0.203, 2.297, 23.063], [1.953, 6.244, 23.435], [3.707, 3.768, 21.67], [1.953, 0.998, 23.436], [0.201, 1.05, 21.479], [3.273, 5.264, 16.776], [8.987, 9.046, 17.07], [7.2, 7.544, 23.07], [0.335, 5.53, 17.518], [5.229, 5.668, 17.073], [1.953, 10.132, 21.964], [9.718, 5.311, 15.799], [0.172, 6.396, 19.34], [8.589, 3.754, 16.522], [0.623, 2.654, 18.29], [5.42, 10.251, 19.92], [0.226, 6.714, 14.068], [3.711, 1.05, 21.482], [1.953, 8.687, 23.492], [7.301, 6.619, 19.353], [5.457, 7.209, 18.514], [7.2, 1.05, 21.482], [0.205, 3.77, 21.668], [5.45, 8.691, 23.498], [1.957, 4.884, 21.957], [8.953, 6.246, 23.437], [5.456, 3.444, 23.484], [4.138, 0.669, 17.525], [9.45, 8.304, 14.074], [2.16, 9.788, 17.898], [6.522, 10.375, 14.292], [2.449, 0.346, 14.738], [2.18, 8.431, 13.744], [3.284, 1.335, 13.221], [5.418, 2.314, 11.731], [10.21, 10.619, 17.556], [9.716, 1.976, 16.479], [4.916, 0.257, 12.91], [5.854, 7.141, 13.963], [9.035, 7.678, 18.69], [2.786, 5.835, 13.773], [8.245, 2.497, 13.763], [3.55, 7.471, 19.217], [9.036, 7.29, 15.896], [3.352, 8.553, 11.452], [2.499, 8.588, 16.305], [4.097, 2.726, 14.414]]}, "run_times": ["melt and quench of 2 cells with the learned potential PET-MAD, 64 runs (164 atoms): 2,399 to 5,592 s each on 4 vCPUs (AMD EPYC, Intel Xeon).", "r²SCAN relaxation, 123 runs (164 atoms): 128 to 1,615 s each on 16 vCPUs (AMD EPYC, Intel Xeon).", "HSE06 single point, 4 runs (164 atoms): 412 to 1,012 s each on 16 vCPUs (AMD EPYC, Intel Xeon)."]}